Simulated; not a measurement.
{"formula": "BaPtAuSb2", "space_group": "P2_1/m", "property": "relaxed structure and formation energy", "method": {"name": "r²SCAN+rVV10", "program": "our DFT code", "known_error": "On compounds with a large volume per atom in our tests, it missed measured formation enthalpies by 0.06 eV per atom and volumes by 1.7% on average. Its competing phases and elements may have used any of our builds. Put on one zero, their energies agreed within 0.13 meV per atom in nine of ten, but about one magnetic run in fifty ended in another state."}, "notes": ["A learned potential took the relaxation's first steps, and DFT finished it. No distortion of lower symmetry was looked for, except any that an order of spins or orbitals brings, so the crystal may be unstable against one.", "The values with spin–orbit coupling rest on a further run, with no atom moved. All the others leave it out. In our tests on six compounds, our DFT code and VASP differed by 0.01 eV per atom on average in the coupling's effect on the formation energy.", "The hull is built from a list of measured and predicted phases of these elements, in the same method. Most of those were relaxed by a learned potential and then loosely by DFT, which in a few left the potential's cell as it was.", "In our tests the cohesive energies of 22 transition metals missed by 0.4 eV per atom on average, and a compound carries its elements' errors in proportion.", "The states at the Fermi level are averaged over about 0.1 eV.", "A label such as Sb1 counts that element's sites, in the structure's order.", "The formation energy is relative to bcc Ba, fcc Pt, fcc Au and rhombohedral Sb.", "Our list of phases has no other structure of this formula, so none was compared."], "values": {"formation_energy_eV_per_atom": -0.834, "energy_above_hull_meV_per_atom": 4, "cohesive_energy_eV_per_atom": 4.38, "band_gap_eV": 0.0, "states_at_fermi_level_per_eV_per_atom": 0.31, "unenhanced_sommerfeld_coefficient_mJ_per_K2_per_mol_of_atoms": 0.73, "density_g_per_cm3": 10.29, "volume_Å3_per_atom": 24.94, "magnetic_order": "none", "formation_energy_with_spin_orbit_eV_per_atom": -0.821, "band_gap_with_spin_orbit_eV": 0.0, "states_at_fermi_level_with_spin_orbit_per_eV_per_atom": 0.29, "dimensions_of_bonding": 3, "is_polar": false, "nearest_neighbours_Å": {"Pt–Sb": 2.66, "Au–Sb": 2.83, "Ba–Au": 3.46}, "neighbours": {"Ba": "4 Au (1 at 3.46, 2 at 3.59 and 1 at 3.72 Å), 8 Sb at 3.56 to 3.66 Å and 4 Pt at 3.72 Å [1 more Sb at 4.13 Å]", "Pt": "5 Sb (1 at 2.66, 3 at 2.70 and 1 at 2.71 Å) and 4 Ba at 3.72 Å", "Au": "4 Sb (1 at 2.83 and 3 at 2.84 Å), 4 Au (2 at 3.23 and 2 at 3.61 Å) and 4 Ba (1 at 3.46, 2 at 3.59 and 1 at 3.72 Å)", "Sb1": "1 Pt at 2.66 Å, 4 Au (1 at 2.83 and 3 at 2.84 Å) and 4 Ba (2 at 3.56 and 2 at 3.66 Å) [1 more Ba at 4.13 Å]", "Sb2": "4 Pt (3 at 2.70 and 1 at 2.71 Å), 4 Sb (2 at 3.41 and 2 at 3.42 Å) and 4 Ba (3 at 3.62 and 1 at 3.63 Å)"}, "lowest_mixture_of_other_formulas": [{"formula": "BaPt4Sb6", "space_group": "C2/c", "share_of_atoms": 0.423, "formation_energy_eV_per_atom": -0.71, "structure_is_by_analogy": true}, {"formula": "BaAuSb", "space_group": "P6_3/mmc", "share_of_atoms": 0.369, "formation_energy_eV_per_atom": -1.061, "structure_is_from": "the Materials Project"}, {"formula": "BaPt2Sb2", "space_group": "C2/m", "share_of_atoms": 0.115, "formation_energy_eV_per_atom": -0.894, "structure_is_from": "our own calculations"}, {"formula": "BaAu5", "space_group": "P6/mmm", "share_of_atoms": 0.092, "formation_energy_eV_per_atom": -0.462, "structure_is_from": "the Materials Project"}], "energy_above_that_mixture_meV_per_atom": 4}, "structure": {"cell": {"a": 4.83, "b": 4.82, "c": 10.712, "beta": 90.67}, "sites": [["Ba", "2e", 0.2448, 0.25, 0.2477], ["Pt", "2e", 0.2518, 0.25, 0.614], ["Au", "2e", 0.7778, 0.25, 0.0001], ["Sb", "2e", 0.2728, 0.25, 0.8622], ["Sb", "2e", 0.7493, 0.25, 0.5001]], "relaxed_in": "r²SCAN+rVV10", "before_relaxation": {"source": "a calculated one, made by putting other elements into a structure from the Materials Project or the Crystallography Open Database and relaxing it with the learned potential PET-OMat", "space_group": "P2_1/m", "cell": {"a": 4.899, "b": 4.867, "c": 10.866, "beta": 91}, "sites": [["Ba", "2e", 0.2416, 0.25, 0.2486], ["Pt", "2e", 0.2533, 0.25, 0.6139], ["Au", "2e", 0.7873, 0.25, 0.0006], ["Sb", "2e", 0.282, 0.25, 0.8622], ["Sb", "2e", 0.7495, 0.25, 0.5007]]}}, "notes_on_the_results": {"notes": ["No lower state came from starting with parallel or opposed spins."]}, "run_times": {"relaxation_and_ground_state": ["The learned potential PET-MAD, first guess at the structure, which DFT may not use (10 atoms): 18 s on 4 vCPUs (Intel Xeon).", "Our DFT code, r²SCAN+rVV10 single point, 7 runs (10 atoms): from 10 s (144 k-points, light settings) to 30 s (128 k-points, spin-polarised, light settings) on 4 vCPUs, summing to 2.1 min.", "Our DFT code, r²SCAN+rVV10 single point, 3 runs: from 3 s (10 atoms, 360 k-points) to 3 s (20 atoms, 72 k-points, spin-polarised, light settings) on one H100 GPU, summing to 10 s.", "Our DFT code, r²SCAN+rVV10 single point, 2 runs (20 atoms, 64 k-points, spin-polarised, light settings): 20 to 23 s each on 16 vCPUs (AMD EPYC).", "Our DFT code, r²SCAN+rVV10 relaxation (10 atoms, 144 k-points, 5 steps): 18 s on 16 vCPUs (AMD EPYC).", "Our DFT code, r²SCAN+rVV10 relaxation (10 atoms, 360 k-points, 5 steps): 4 s on one H100 GPU.", "Our DFT code, r²SCAN+rVV10 single point with band energies (10 atoms, 196 k-points, bands at 232 k-points): 4 s on one H100 GPU.", "Our DFT code, r²SCAN+rVV10 single point with density of states (10 atoms, 72 k-points, 576-point k-mesh for the density of states): 45 s on 4 vCPUs (Intel Xeon 6975P-C).", "Our DFT code, r²SCAN+rVV10+SOC single point with density of states (10 atoms, 72 k-points, 576-point k-mesh for the density of states): 46 s on 16 vCPUs (AMD EPYC).", "Together these used 41 vCPU-minutes and 18 s of an H100."]}}